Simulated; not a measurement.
{"material": "Al0.75Sc0.25N with Y on 12.5% of the cation sites, stress-free", "wanted": "its permittivity, stiffness and piezoelectric constants", "series": ["Al0.75Sc0.25N with 6 X on cation sites, in a cell of 48 formula units, stress-free: the element X changes", "Al0.75Sc0.25N with n Y on cation sites, in a cell of 48 formula units, stress-free: the number n changes", "Wurtzites with 6 Y on cation sites, in a cell of 48 formula units, stress-free: the host changes"], "method": "Plane-wave PAW DFT in our DFT code, at 0 K, in a neutral periodic cell of 48 formula units, Al30Sc12Y6N48, with a smooth cutoff centred at 570 eV (510 in HSE06). Structures were searched with the learned potential PET-MAD, and relaxed on the forces of r²SCAN+rVV10. The cations are in one fixed quasi-random arrangement. The cell's a and c are relaxed, and it keeps its hexagonal shape. Values in r²SCAN, PBEsol, LDA and HSE06 are each relaxed again in that functional, on its own lattice. Gaps are between the last filled and the first empty level on four k-points that include Γ, after a search for lower electronic states. Optical permittivities and Born charges are by perturbation theory, on k-points that our DFT code refines. The ions' harmonic response, the stiffness and the Berry phases are by finite differences on the k-point (¼, ¼, ¼), and in HSE06 on those four points.", "definitions": "Permittivities are relative and at fixed strain, stiffnesses are at fixed field, and piezoelectric constants are the proper ones. All are those of one domain, with no part from moving walls, hopping defects or a change of phase. Axis 3 is c, from a cation to the anion that it bonds along c, and the tensors are averaged about it. d33f = e33/C33 and e31f = e31 − e33·C13/C33 are a clamped film's, kt² = e33²/(e33² + ε₀·ε33·C33), and the sound speed is the longitudinal one at open circuit. The effective polar frequency is that at which one vibration with all the Born charges' strength would give the ions' part of the permittivity. The shifts are means along axis 3, for a field or a strain along it, and linearity is tested only there. Coordinations are Hoppe's effective ones.", "known_errors": ["Mean errors of r²SCAN+rVV10 against measurements at room temperature, with marks that were set beforehand: undoped wurtzites' stiffness, 5% on 15 values (mark 10%); undoped wurtzites' piezoelectric constants, 17% on 6 values (mark 20%); undoped wurtzites' static permittivity, 8% on 5 values (mark 15%); AlScN's stiffness, 5% on 14 values (mark 10%) and 8% on 6 changes with doping (mark 50%); AlScN's piezoelectric constants e, 10% on 11 values (mark 20%) and 22% on 2 changes with doping (mark 50%); AlScN's piezoelectric constants d, 13% on 7 values (mark 30%); d33 in wurtzite alloys other than AlScN, 57% on 4 values (mark 30%), which misses; their gain in d33, 37% on 6 changes with doping (mark 50%); AlN alloys' coupling, 36% on 7 values (mark 30%) and 65% on 2 changes with doping (mark 50%), which misses; AlN alloys' sound speed, 6% on 5 values (mark 7%) and 20% on 3 changes with doping (mark 50%); AlN alloys' static permittivity, 19% on 8 values (mark 20%); wurtzites' optical permittivity, 12% on 11 values (mark 10%) and 37% on 5 changes with doping (mark 50%), which misses.", "For AlN and its alloys alone, the sizes were off by these amounts: static permittivity −35 to +15% (9 values); constants e −13 to +24% (14 values); constants d −22 to +28% (9 values); coupling −4 to +94% (7 values); stiffness −16 to +14% (19 values); optical permittivity −6 to −3% (3 values).", "Most alloys' measured values are films' or resonators', and laboratories differ by up to about half, so that error may not all be the method's. Strained films, GaN's piezoelectric constants and hosts other than AlN, GaN and ZnO weren't checked against measurements.", "Against denser k-meshes, in three alloys, the semilocal permittivities, stiffnesses and e33 moved by 0.2% at most, and the shears' e by under 2%.", "In 8 polar cells VASP, along our DFT code's patterns of shifts, differed on average by 12.6% in the ions' part of ε33, 1.2% in e33 and 0.3% in C33.", "In 12 nitride alloys, the standard deviation between two or three quasi-random arrangements was 0 to 8% in e33, 1 to 12% in d33f and 0 to 5% in ε33."], "phases": {"wurtzite": {"static_permittivity_33": {"r²SCAN+rVV10": 14.22, "r²SCAN": 14.22, "PBEsol": 15.28, "LDA": 15.04, "HSE06": 14.08}, "static_permittivity_11": {"r²SCAN+rVV10": 10.01, "r²SCAN": 10.05, "PBEsol": 10.56, "LDA": 10.38, "HSE06": 9.78}, "optical_permittivity_33": {"r²SCAN+rVV10": 5.35, "r²SCAN": 5.32, "PBEsol": 5.88, "LDA": 5.83, "HSE06": 5.08}, "optical_permittivity_11": {"r²SCAN+rVV10": 5.13, "r²SCAN": 5.1, "PBEsol": 5.59, "LDA": 5.55, "HSE06": 4.86}, "e33_C_per_m2": {"r²SCAN+rVV10": 2.57, "r²SCAN": 2.49, "PBEsol": 2.75, "LDA": 2.87, "HSE06": 2.59}, "e31_C_per_m2": {"r²SCAN+rVV10": -0.77, "r²SCAN": -0.74, "PBEsol": -0.79, "LDA": -0.83, "HSE06": -0.75}, "e15_C_per_m2": {"r²SCAN+rVV10": -0.29, "r²SCAN": -0.27, "PBEsol": -0.28, "LDA": -0.3, "HSE06": -0.27}, "d33_pm_per_V": {"r²SCAN+rVV10": 23.8, "r²SCAN": 22.5, "PBEsol": 31.0, "LDA": 31.9, "HSE06": 24.5}, "d31_pm_per_V": {"r²SCAN+rVV10": -9.0, "r²SCAN": -8.5, "PBEsol": -11.5, "LDA": -11.9, "HSE06": -9.1}, "d15_pm_per_V": {"r²SCAN+rVV10": -3.0, "r²SCAN": -2.8, "PBEsol": -3.1, "LDA": -3.2, "HSE06": -2.7}, "d33f_pm_per_V": {"r²SCAN+rVV10": 12.56, "r²SCAN": 12.11, "PBEsol": 15.05, "LDA": 15.14, "HSE06": 12.86}, "e31f_C_per_m2": {"r²SCAN+rVV10": -2.38, "r²SCAN": -2.26, "PBEsol": -2.69, "LDA": -2.86, "HSE06": -2.4}, "thickness_coupling_kt2_percent": {"r²SCAN+rVV10": 20.4, "r²SCAN": 19.3, "PBEsol": 23.4, "LDA": 24.6, "HSE06": 21.1}, "C33_GPa": {"r²SCAN+rVV10": 205, "r²SCAN": 205, "PBEsol": 183, "LDA": 190, "HSE06": 202}, "C11_GPa": {"r²SCAN+rVV10": 276, "r²SCAN": 276, "PBEsol": 264, "LDA": 275, "HSE06": 280}, "C12_GPa": {"r²SCAN+rVV10": 148, "r²SCAN": 144, "PBEsol": 145, "LDA": 155, "HSE06": 146}, "C13_GPa": {"r²SCAN+rVV10": 128, "r²SCAN": 126, "PBEsol": 126, "LDA": 134, "HSE06": 128}, "C44_GPa": {"r²SCAN+rVV10": 95, "r²SCAN": 95, "PBEsol": 91, "LDA": 95, "HSE06": 98}, "sound_speed_along_c_km_per_s": {"r²SCAN+rVV10": 8.36, "r²SCAN": 8.34, "PBEsol": 8.05, "LDA": 8.16, "HSE06": 8.34}, "gap_eV": {"r²SCAN+rVV10": 3.54, "r²SCAN": 3.57, "PBEsol": 3.09, "LDA": 3.05, "HSE06": 4.41}, "lattice_constants_A": {"r²SCAN+rVV10": [3.322, 5.028], "r²SCAN": [3.324, 5.046], "PBEsol": [3.328, 5.002], "LDA": [3.304, 4.949], "HSE06": [3.323, 5.026]}, "what_explains_them_in_r²SCAN+rVV10": {"c_over_a": 1.514, "mean_u": 0.3992, "least_and_most_buckling_of_a_column_A": [0.28, 0.64], "volume_per_cation_site_A3": 24.02, "density_g_per_cm3": 3.679, "by_element": {"Al": {"coordination": 3.9, "bond_A": 1.912, "bader_charge_e": 2.49, "born_charge_11_33_e": [2.64, 2.76], "shift_against_N_pm_per_MV_per_cm": 0.3, "shift_against_N_pm_per_percent_of_strain": 1.02}, "Y": {"coordination": 4.2, "bond_A": 2.22, "bader_charge_e": 1.97, "born_charge_11_33_e": [3.17, 3.41], "shift_against_N_pm_per_MV_per_cm": 0.47, "shift_against_N_pm_per_percent_of_strain": 2.14}, "Sc": {"coordination": 4.0, "bond_A": 2.092, "bader_charge_e": 1.88, "born_charge_11_33_e": [3.02, 3.31], "shift_against_N_pm_per_MV_per_cm": 0.54, "shift_against_N_pm_per_percent_of_strain": 2.41}, "N": {"coordination": 3.6, "bond_A": 1.962, "bader_charge_e": -2.27, "born_charge_11_33_e": [-2.8, -2.98]}}, "largest_shear_stress_that_the_held_shape_leaves_GPa": 0.6, "effective_polar_frequency_11_33_per_cm": [576, 454], "ions'_part_of_the_permittivity_33": {"linear": 8.87, "between fields of ±1 MV/cm": 8.85}, "with_the_ions_clamped": {"e33_C_per_m2": -0.5, "C33_GPa": 351}, "ions'_part_of_e33_C_per_m2": {"linear": 3.07, "between strains of ±0.5%": 3.07}}}}, "changes": {"from": "AlN with Sc on 25% of the cation sites, stress-free", "the wurtzite phase's static permittivity along c": {"r²SCAN+rVV10": 2.25, "r²SCAN": 2.24, "PBEsol": 2.48, "LDA": 2.46, "HSE06": 2.22, "methods_agree_on_the_sign": "yes"}, "the wurtzite phase's e33, in C/m²": {"r²SCAN+rVV10": 0.32, "r²SCAN": 0.32, "PBEsol": 0.39, "LDA": 0.38, "HSE06": 0.32, "methods_agree_on_the_sign": "yes"}, "the wurtzite phase's d33 with its plane clamped, in pm/V": {"r²SCAN+rVV10": 3.5, "r²SCAN": 3.45, "PBEsol": 4.5, "LDA": 4.3, "HSE06": 3.66, "methods_agree_on_the_sign": "yes"}, "the wurtzite phase's thickness coupling kt², in %": {"r²SCAN+rVV10": 4.3, "r²SCAN": 4.3, "PBEsol": 5.4, "LDA": 5.1, "HSE06": 4.5, "methods_agree_on_the_sign": "yes"}, "the wurtzite phase's C33, in GPa": {"r²SCAN+rVV10": -43, "r²SCAN": -46, "PBEsol": -41, "LDA": -40, "HSE06": -44, "methods_agree_on_the_sign": "yes"}}, "r²SCAN+rVV10_structure_of_the_wurtzite_phase": {"cell_A": [[9.965, 0.0, 0.0], [0.0, 11.506, 0.0], [0.0, 0.0, 10.055]], "fractional_positions": {"Al": "0.0009 0.0023 0.0039; 0.1632 0.2453 0.0170; 0.9920 0.1571 0.2494; 0.1677 0.4125 0.2452; 0.9885 0.0018 0.5027; 0.9972 0.1531 0.7581; 0.0012 0.4885 0.0130; 0.1581 0.9247 0.2586; 0.0058 0.5106 0.5033; 0.1570 0.7583 0.5144; 0.9903 0.6722 0.7614; 0.1586 0.9208 0.7484; 0.3432 0.1659 0.2613; 0.5053 0.4055 0.2641; 0.5139 0.2418 0.5047; 0.3352 0.4972 0.0207; 0.4982 0.7587 0.9991; 0.5094 0.9235 0.2575; 0.5029 0.7549 0.5041; 0.5031 0.9157 0.7475; 0.8416 0.2411 0.0047; 0.6663 0.1625 0.2557; 0.6712 0.0038 0.5054; 0.8293 0.2331 0.5027; 0.6757 0.1566 0.7503; 0.8305 0.7612 0.0018; 0.8294 0.9312 0.2516; 0.6633 0.5003 0.5052; 0.6691 0.6830 0.7609; 0.8389 0.9186 0.7575", "Y": "0.1599 0.2477 0.4823; 0.1732 0.4181 0.7619; 0.0035 0.6719 0.2342; 0.8403 0.4071 0.7290; 0.6677 0.5002 0.9835; 0.8216 0.7540 0.4988", "Sc": "0.1645 0.7547 0.9769; 0.3259 0.9965 0.0111; 0.4987 0.2486 0.9961; 0.3373 0.9866 0.4828; 0.3322 0.1544 0.7433; 0.4988 0.4159 0.7289; 0.3341 0.6842 0.2425; 0.3374 0.5124 0.4730; 0.3416 0.6756 0.7390; 0.6691 0.9983 0.9914; 0.8324 0.4031 0.2571; 0.6550 0.6691 0.2375", "N": "0.9997 0.0006 0.1931; 0.1676 0.2415 0.2144; 0.9763 0.1539 0.4339; 0.1559 0.4334 0.4363; 0.9967 0.9965 0.6934; 0.1509 0.2339 0.7025; 0.0026 0.1632 0.9524; 0.1708 0.4141 0.9857; 0.0053 0.4833 0.1979; 0.1764 0.7788 0.1797; 0.0132 0.6672 0.4541; 0.1410 0.9144 0.4467; 0.0068 0.5242 0.6903; 0.1496 0.7584 0.7134; 0.9818 0.6551 0.9606; 0.1532 0.9294 0.9348; 0.3340 0.0021 0.2285; 0.5031 0.2464 0.2075; 0.3578 0.1643 0.4514; 0.5158 0.4032 0.4579; 0.3322 0.9788 0.6938; 0.5178 0.2353 0.6953; 0.3191 0.1678 0.9545; 0.4733 0.4164 0.9361; 0.3411 0.4909 0.2169; 0.4975 0.7741 0.1854; 0.3284 0.7001 0.4601; 0.5264 0.9100 0.4448; 0.3395 0.5108 0.6744; 0.5201 0.7611 0.6914; 0.3464 0.6579 0.9591; 0.4924 0.9117 0.9350; 0.6633 0.0063 0.1991; 0.8307 0.2300 0.1938; 0.6681 0.1629 0.4458; 0.8340 0.4137 0.4747; 0.6699 0.9950 0.7020; 0.8377 0.2166 0.6874; 0.6820 0.1720 0.9376; 0.8574 0.3985 0.9555; 0.6567 0.4882 0.2034; 0.8202 0.7735 0.1961; 0.6366 0.6517 0.4419; 0.8291 0.9372 0.4399; 0.6634 0.5237 0.7051; 0.8336 0.7571 0.7198; 0.6651 0.6927 0.9526; 0.8498 0.9173 0.9456"}}, "run_times": ["one phase's search with PET-MAD, and its r²SCAN+rVV10 relaxations in our DFT code, 2 runs (96 atoms): 176 to 233 s each on 8 vCPUs (AMD EPYC).", "r²SCAN+rVV10 relaxations and responses to fields and strains, for 1 phase, in our DFT code (96 atoms): 1,098 s on 16 vCPUs (AMD EPYC).", "the phases relaxed again in r²SCAN, in our DFT code, with steps from PET-MAD (96 atoms): 47 s on 8 vCPUs (AMD EPYC).", "r²SCAN relaxations and responses to fields and strains, for 1 phase, in our DFT code (96 atoms): 794 s on 16 vCPUs (AMD EPYC).", "the phases relaxed again in PBEsol, in our DFT code, with steps from PET-MAD (96 atoms): 39 s on 8 vCPUs (AMD EPYC).", "PBEsol relaxations and responses to fields and strains, for 1 phase, in our DFT code (96 atoms): 332 s on 16 vCPUs (AMD EPYC).", "the phases relaxed again in LDA, in our DFT code, with steps from PET-MAD (96 atoms): 38 s on 8 vCPUs (AMD EPYC).", "LDA relaxations and responses to fields and strains, for 1 phase, in our DFT code (96 atoms): 296 s on 16 vCPUs (AMD EPYC).", "HSE06 relaxations and responses to fields and strains, for 1 phase, in our DFT code (96 atoms): 144 s on one H200."]}